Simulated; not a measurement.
{"material": "amorphous Sn₇₁Ga₂₉ oxide", "family": "amorphous oxide semiconductors", "design": {"base": "Sn", "second": "Ga", "second_percent": 29, "third": null, "third_percent": 0, "fourth": null, "fourth_percent": 0}, "nominal_atomic_percent": {"Ga": 10.16, "O": 64.97, "Sn": 24.87}, "method": "One cell of this glass, which learned potentials quenched from the melt and DFT then relaxed. One cell's values scatter about the glass's. Springs kept the hot anions from pairing. So fast a quench leaves more disorder than a real glass has, and the composition may really crystallise or unmix. VASP then calculated the cells in r²SCAN+rVV10 at one k-point, without spin. A cell counts as relaxed if no force is over 0.15 eV/Å. A learned potential proposes how the ions follow a strain or a field, and directions in which it slides are pinned. That can leave one cell's modulus a fifth too high. The moduli are Voigt's averages, an upper bound. Neighbours are counted within 1.32 times the cation's usual distance to its three nearest anions, and their means are over the cations. The mean bond length averages each kind of bond's median. The formation energy is from the elements' crystals and molecules, whose runs had their own cutoff and k-meshes, with no correction. The electrons' responses are plain r²SCAN's. ε∞ is from our DFT code, by perturbation theory on a 3×3×3 mesh, with the cells as VASP had relaxed them. The ions' part of κ is VASP's, with Born charges from a finite field at one k-point. The spectrum is VASP's, of independent electrons on a 3×3×3 mesh, with the empty bands raised by HSE06's shift. Tauc's line is fitted where α is 30,000 to 200,000 per cm, and no gap is given where it ends well below the cells' lowest transitions. The index is at 633 nm, from our DFT code's ε∞, with that spectrum's dispersion.", "check_against_measurements": {"summary": "Against measurements on dense films and bulk glasses of oxides and oxynitrides, this method's mean error, and its root-mean-square error in a change, were: density 1% low and 5% (45 cases); Young's modulus 18% low and 21% (29 cases); index 1% high and 3% (34 cases); dielectric constant κ 3% low and 37% (76 cases); Tauc gap 13% low and 23% (31 cases, and 1 with no value). Over amorphous materials of all sorts, they were 1% high and 2% for 50 bond lengths, and 1% high and 13% for 53 coordination numbers. No formation energy or thermal conductivity was compared. Those cases had ε∞ from VASP's finite field at one k-point, so the index and κ with our DFT code's ε∞ haven't been compared with measurements.", "properties": {"density": {"bar": "met", "least_change_taken_as_resolved": "12%"}, "Young's modulus": {"bar": "missed, with an error in a change of 21% (23% among films), against a bar of 11% and 64% for predicting no change", "least_change_taken_as_resolved": "26%"}, "refractive index": {"bar": "missed, with an error in a change of 4.1% among films, against a bar of 3.5% and 19% for predicting no change", "least_change_taken_as_resolved": "7%"}, "dielectric constant κ": {"bar": "missed, with an error in a change of 37% (45% among films), against a bar of 15% and 90% for predicting no change", "least_change_taken_as_resolved": "57%"}, "mean bond length": {"bar": "missed, with an error in a change of 2.7% among films, against a bar of 2% and 22% for predicting no change", "least_change_taken_as_resolved": "4%"}, "mean coordination number": {"bar": "missed, with an error in a change of 13% (15% among films), against a bar of 10% and 69% for predicting no change", "least_change_taken_as_resolved": "17%"}}}, "atoms_in_the_cell": {"Ga": 10, "O": 65, "Sn": 25}, "density_g_per_cm3": 6.051, "youngs_modulus_gpa": 120.502, "mean_coordination": 5.543, "mean_bond_length_angstrom": 2.034, "formation_energy_ev_per_atom": -1.756, "static_dielectric_constant": 12.768, "refractive_index": 2.063, "bulk_modulus_gpa": 106.636, "shear_modulus_gpa": 45.935, "electronic_dielectric_constant": 4.05, "hse06_gap_between_levels_at_gamma_ev": 2.275, "failures": [], "structure_from_the_learned_potential": {"cubic_cell_side_angstrom": 10.905, "positions_angstrom": {"Ga": [[9.722, 1.783, 9.662], [10.599, 10.143, 8.05], [6.029, 6.738, 4.397], [4.49, 7.62, 9.301], [1.547, 5.62, 5.587], [6.102, 4.282, 9.398], [7.367, 4.784, 6.73], [6.044, 9.161, 0.485], [6.589, 1.616, 10.832], [9.178, 7.71, 0.368]], "O": [[2.148, 9.947, 6.03], [9.001, 1.46, 4.753], [10.571, 4.468, 1.469], [7.741, 4.616, 8.611], [7.009, 10.74, 10.656], [9.975, 7.307, 2.323], [10.219, 3.607, 4.084], [3.373, 5.092, 4.995], [10.601, 1.381, 0.504], [5.159, 5.849, 9.606], [6.318, 10.498, 5.071], [4.398, 0.018, 7.455], [8.43, 2.418, 2.169], [4.161, 8.826, 4.336], [2.559, 7.575, 9.449], [10.694, 8.412, 7.33], [5.01, 6.384, 2.868], [6.612, 4.437, 0.406], [10.284, 6.376, 5.114], [9.547, 9.421, 4.611], [2.598, 1.825, 0.403], [5.761, 3.759, 7.156], [1.439, 9.113, 3.592], [1.34, 5.835, 3.762], [6.397, 2.254, 4.399], [1.219, 1.468, 5.616], [3.971, 8.461, 7.678], [5.576, 2.448, 9.469], [3.827, 4.677, 1.066], [4.756, 7.769, 0.378], [9.387, 10.843, 9.22], [3.887, 0.803, 3.251], [0.092, 7.878, 10.819], [9.915, 9.66, 1.613], [8.026, 9.235, 6.945], [4.503, 3.646, 3.232], [8.836, 5.904, 10.844], [7.871, 10.755, 2.805], [8.281, 6.444, 7.042], [4.072, 2.083, 6.109], [1.956, 4.464, 10.158], [10.382, 2.338, 7.892], [1.915, 6.673, 1.459], [10.587, 3.408, 10.072], [8.671, 8.113, 9.475], [0.077, 5.776, 8.827], [0.302, 0.754, 3.23], [2.366, 2.35, 8.359], [7.545, 8.179, 1.217], [5.968, 8.848, 9.433], [1.998, 3.432, 2.453], [5.672, 1.75, 1.493], [7.209, 0.726, 7.605], [2.07, 6.652, 6.892], [10.169, 0.058, 6.462], [6.49, 4.966, 4.992], [0.813, 4.155, 6.491], [5.776, 7.462, 6.029], [7.739, 7.577, 4.255], [1.477, 10.307, 8.453], [8.171, 2.498, 10.456], [8.538, 3.59, 6.023], [2.408, 9.544, 1.155], [8.287, 4.968, 2.786], [5.355, 9.891, 2.059]], "Sn": [[2.465, 0.837, 7.116], [5.983, 0.597, 3.222], [8.52, 8.789, 2.904], [7.62, 9.82, 8.895], [8.172, 0.047, 5.859], [1.948, 8.419, 7.604], [1.023, 3.042, 0.701], [1.382, 6.342, 10.433], [9.198, 7.802, 5.905], [10.449, 2.645, 5.867], [8.617, 4.088, 0.878], [9.629, 0.763, 2.117], [0.56, 10.523, 4.815], [0.939, 3.766, 8.479], [10.305, 5.482, 3.282], [0.83, 8.482, 1.75], [3.045, 5.225, 2.885], [3.74, 2.428, 1.858], [3.398, 9.757, 2.811], [5.32, 5.928, 0.869], [5.458, 1.746, 7.558], [4.817, 3.698, 5.18], [9.032, 6.169, 8.864], [8.105, 3.307, 4.034], [4.916, 9.229, 6.097]]}}, "structure_relaxed_by_dft": {"cubic_cell_side_angstrom": 10.889, "positions_angstrom": {"Ga": [[9.703, 1.786, 9.64], [10.584, 10.138, 8.046], [6.014, 6.733, 4.394], [4.473, 7.611, 9.289], [1.546, 5.606, 5.577], [6.087, 4.273, 9.38], [7.357, 4.778, 6.719], [6.031, 9.155, 0.483], [6.579, 1.618, 10.829], [9.161, 7.699, 0.37]], "O": [[2.144, 9.92, 6.016], [8.992, 1.454, 4.723], [10.564, 4.476, 1.457], [7.734, 4.609, 8.602], [7.002, 10.722, 10.653], [9.96, 7.299, 2.32], [10.211, 3.604, 4.071], [3.37, 5.071, 4.996], [10.579, 1.388, 0.509], [5.139, 5.84, 9.586], [6.3, 10.477, 5.068], [4.395, 0.011, 7.458], [8.411, 2.42, 2.165], [4.164, 8.776, 4.33], [2.545, 7.567, 9.442], [10.679, 8.401, 7.319], [4.992, 6.382, 2.862], [6.597, 4.431, 0.412], [10.27, 6.356, 5.115], [9.546, 9.404, 4.595], [2.6, 1.821, 0.396], [5.743, 3.751, 7.152], [1.433, 9.088, 3.585], [1.347, 5.844, 3.75], [6.396, 2.244, 4.409], [1.227, 1.461, 5.598], [3.957, 8.441, 7.663], [5.553, 2.438, 9.464], [3.809, 4.679, 1.058], [4.734, 7.764, 0.385], [9.364, 10.83, 9.214], [3.868, 0.794, 3.269], [0.095, 7.87, 10.794], [9.899, 9.652, 1.603], [8.012, 9.225, 6.93], [4.513, 3.641, 3.221], [8.821, 5.891, 10.825], [7.854, 10.737, 2.802], [8.266, 6.441, 7.025], [4.068, 2.059, 6.079], [1.977, 4.455, 10.13], [10.382, 2.317, 7.877], [1.922, 6.676, 1.455], [10.58, 3.412, 10.049], [8.653, 8.105, 9.456], [0.074, 5.769, 8.808], [0.31, 0.75, 3.22], [2.384, 2.359, 8.332], [7.521, 8.161, 1.221], [5.959, 8.83, 9.405], [1.991, 3.43, 2.459], [5.656, 1.749, 1.505], [7.197, 0.731, 7.592], [2.061, 6.633, 6.897], [10.148, 0.068, 6.448], [6.483, 4.951, 4.977], [0.807, 4.143, 6.478], [5.776, 7.436, 6.046], [7.724, 7.577, 4.255], [1.483, 10.301, 8.445], [8.154, 2.507, 10.434], [8.532, 3.572, 6.022], [2.41, 9.555, 1.147], [8.271, 4.971, 2.783], [5.348, 9.872, 2.07]], "Sn": [[2.469, 0.83, 7.103], [5.972, 0.597, 3.226], [8.505, 8.778, 2.897], [7.606, 9.804, 8.879], [8.152, 0.054, 5.845], [1.938, 8.406, 7.599], [1.024, 3.038, 0.699], [1.379, 6.324, 10.42], [9.188, 7.794, 5.895], [10.438, 2.629, 5.853], [8.605, 4.087, 0.878], [9.611, 0.765, 2.12], [0.562, 10.504, 4.806], [0.948, 3.767, 8.46], [10.297, 5.479, 3.273], [0.833, 8.481, 1.731], [3.048, 5.22, 2.881], [3.723, 2.409, 1.873], [3.397, 9.73, 2.812], [5.31, 5.923, 0.866], [5.438, 1.742, 7.557], [4.813, 3.682, 5.171], [9.017, 6.167, 8.848], [8.094, 3.312, 4.03], [4.915, 9.202, 6.093]]}}, "run_times": ["r²SCAN response to a field in our DFT code, 4 runs (97 to 100 atoms): 25 to 29 s each on one H100."]}